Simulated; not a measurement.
{"formula": "KCeCr2O8", "space_group": "P-3m1", "property": "relaxed structure and formation energy", "method": {"name": "r²SCAN+U (U = 1 eV on Ce and 1 eV on Cr)", "program": "dft", "known_error": "On oxides and halides of Ce and uranium in our tests, it missed measured formation enthalpies by 0.04 eV per atom on average."}, "notes": ["A learned potential took the relaxation's first steps, and DFT finished it. No distortion of lower symmetry was looked for, except any that an order of spins or orbitals brings, so the crystal may be unstable against one.", "The hull is built from a list of measured and predicted phases of these elements, in the same method. Most of those were relaxed by a learned potential and then loosely by DFT, which in a few left the potential's cell as it was.", "The energies of the metals with a U, and of O₂, F₂ and Cl₂, each have a shift that is fitted to measured formation enthalpies.", "A label such as O1 counts that element's sites, in the structure's order.", "The formation energy is relative to bcc K, Ce's fitted energy, Cr's fitted energy and O₂'s fitted energy.", "Our list of phases has no other structure of this formula, so none was compared.", "The electrons with a U may settle in several states, and this is the lowest that a search found in this cell. The moment on Ce is the spin alone, without the orbital moment, which opposes the spin and is usually larger.", "In our tests on UO₂, CeO₂ and CeF₃, the gap in r²SCAN+U was about 1 to 3 eV too narrow (against the measured gaps in Chen and Kaltsoyannis, J. Phys. Chem. C 126, 11426, 2022; Lukens et al., Chemical Science, 2023; and Itoh et al., Journal of Luminescence, 2009).", "r²SCAN+U can choose the wrong magnetic order, or give one to a crystal that really has none."], "caution": "Some of these results are doubtful; see the notes after them.", "structure": {"cell": {"a": 5.796, "c": 7.617}, "sites": [["K", "1a", 0, 0, 0], ["Ce", "1b", 0, 0, 0.5], ["Cr", "2d", "1/3", "2/3", 0.2241], ["O", "2d", "1/3", "2/3", 0.0152], ["O", "6i", 0.1778, 0.8222, 0.2966]], "relaxed_in": "r²SCAN+U (U = 1 eV on Ce and 1 eV on Cr)", "before_relaxation": {"source": "a calculated one from the Alexandria database", "space_group": "P-3m1", "cell": {"a": 5.83, "c": 7.737}, "sites": [["K", "1a", 0, 0, 0], ["Ce", "1b", 0, 0, 0.5], ["Cr", "2d", "1/3", "2/3", 0.2399], ["O", "2d", "1/3", "2/3", 0.0304], ["O", "6i", 0.1746, 0.8254, 0.3133]]}}, "values": {"formation_energy_eV_per_atom": -2.299, "energy_above_hull_meV_per_atom": 63, "band_gap_eV": 0.25, "gap_is_direct": true, "least_direct_gap_eV": 0.25, "density_g_per_cm3": 3.08, "volume_Å3_per_atom": 18.47, "magnetic_order": "ferromagnetic", "kind_of_order_is_decided_in_this_method": false, "net_moment_μB_per_formula_unit": 1.0, "dimensions_of_bonding": 3, "is_polar": false, "nearest_neighbours_Å": {"Cr–O": 1.59, "Ce–O": 2.36, "K–O": 2.88}, "neighbours": {"K": "12 O (6 at 2.88 and 6 at 3.35 Å)", "Ce": "6 O at 2.36 Å [CeO₆ octahedron, angles 82 to 98°]", "Cr": "4 O (1 at 1.59 and 3 at 1.66 Å) [CrO₄ tetrahedron]", "O1": "1 Cr at 1.59 Å and 3 K at 3.35 Å", "O2": "1 Cr at 1.66 Å, 1 Ce at 2.36 Å and 1 K at 2.88 Å"}, "shortest_distances_of_other_pairs_Å": {"K–Cr": 3.76, "K–Ce": 3.81, "Ce–Cr": 3.95}, "lowest_mixture_of_other_formulas": [{"formula": "KCr3O8", "space_group": "C2/m", "share_of_atoms": 0.5, "formation_energy_eV_per_atom": -1.953, "structure_is_from": "the Materials Project"}, {"formula": "CeO2", "space_group": "Fm-3m", "share_of_atoms": 0.25, "formation_energy_eV_per_atom": -3.768, "structure_is_from": "the Materials Project"}, {"formula": "K2Cr2O7", "space_group": "C2/c", "share_of_atoms": 0.229, "formation_energy_eV_per_atom": -1.938, "structure_is_from": "the Materials Project"}, {"formula": "O2", "share_of_atoms": 0.021}], "energy_above_that_mixture_meV_per_atom": 63}, "notes_on_the_results": {"notes": ["The lowest orders that were compared lie within 1 meV per magnetic atom of each other, so in this method the crystal would order only below about 10 K, if at all, unless other pairs of spins couple more strongly.", "Through its 6 O, Ce shares corners with 6 Cr. Through its 4 O, Cr shares corners with 3 Ce. That count leaves out K.", "The magnetic order is undecided, since the lowest states are too close to rank with confidence.", "Occupations of the f and d shells' natural orbitals, out of 1 for each spin, with U = 1 eV on Ce and 1 eV on Cr: Ce, majority 0.99, 0.03 × 3, 0.01 × 3 and minority 0.03 × 2, 0.02, 0.01 × 3, 0.00; Cr, 0.45, 0.44 × 2, 0.42 × 2 in both spins.", "The band gap is direct, at Γ. Both edges of the gap belong to the majority spin. The valence bands are as high at K, to within 0.01 eV."]}, "run_times": {"relaxation_and_ground_state": ["The learned potential PET-OMat, first guess at the structure, which DFT may not use (12 atoms): 10 s on 4 vCPUs (AMD EPYC).", "r²SCAN+U single point, 14 runs (12 atoms): from 22 s (24 k-points, spin-polarised, light settings) to 2.1 min (64 k-points, light settings) on 4 vCPUs (Intel Xeon), summing to 13 min.", "r²SCAN+U single point, 7 runs (spin-polarised): from 19 s (24 atoms, 32 k-points, light settings) to 1.8 min (24 atoms, 96 k-points) on 16 vCPUs (Intel Xeon), summing to 4.8 min.", "r²SCAN+U search for the lowest filling of the orbitals, 3 runs (12 atoms, 18 k-points, spin-polarised, light settings): 22 s to 6.2 min each on 4 vCPUs (Intel Xeon), summing to 7.1 min.", "r²SCAN+U relaxation, 8 runs (12 atoms): from 56 s (400 k-points, 2 steps) to 4.8 min (240 k-points, spin-polarised, 6 steps) on 16 vCPUs (Intel Xeon), summing to 19 min.", "r²SCAN+U single point with band energies, 2 runs (12 atoms, 192 k-points, spin-polarised): 27 s (bands at 12 k-points) and 56 s (bands at 169 k-points) on 16 vCPUs (Intel Xeon).", "Together these used 8.1 vCPU-hours."]}}